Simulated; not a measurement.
{"material": "amorphous SiO₂/largely crystalline HfO₂ with an oxide layer of 75% Ti and 25% Lu", "family": "dipole layers between amorphous silica and largely crystalline hafnia", "design": {"dopant": "Ti", "codopant": "Lu", "share": 25}, "added_cations_1e14_per_cm2": {"Lu": 1.81, "Ti": 5.44}, "method": "Learned potentials made this structure. NEP89 quenched the two films, and PET-MAD relaxed them, and then, with every mass set to 25 u, melted the middle of the stack at 5000 K, held it at 3200 K for 4.5 ps, cooled it to 1400 K in 9 ps and then to 100 K, and relaxed it. r²SCAN at 500 eV (PAW, Γ point, dipole correction) then relaxed it for up to 12 steps, towards 0.12 eV/Å. Atoms tagged 0 stayed where the potentials put them, and those tagged 2 moved as one body. The undoped stacks' and crystalline oxides' values were calculated beforehand in the DFT code, with the same PAW files. A threshold shift is the vacuum step of a blank, which is the same stack with a layer of HfO₂, less this stack's.", "check_against_measurements": "This method missed its check: for six elements, differences between mean shifts were 0.32 V off, where 0.25 was allowed and predicting no change gives 0.44. That supports a large change's direction, and not its size. The other quantities are unchecked. No measured shift was compared for Lu. Measured with Ti alone, in other stacks: about +0.25 V for 1 nm of its oxide (Maeng et al., Applied Physics Letters 96, 082905, 2010).", "limits": "There is no silicon channel, gate metal or fixed charge, and the layer was put at the interface by hand. The potentials have no explicit long-range electrostatics. PET-MAD's energies favour large dipoles more than r²SCAN's do, so it probably exaggerates differences between layers. The slab's free faces can set its gap. The melt's height is fixed by an assumed volume for each oxide, which the added thickness mostly repeats.", "note": "This is one small glass. Its step scatters from glass to glass by 0.6 to 1.2 V, depending on the layer, so only the mean of many is a prediction. A state's shares are as the DFT code divides it among the atoms, and another division would give other shares.", "zero_of_the_shifts": "The blank only adds HfO₂ to HfO₂, which should shift nothing, yet its vacuum step lies 0.26 ± 0.05 V from that of the stack with no layer, for an unknown cause. So the zero of these shifts is unsure by about that much, and those from the blank were mostly more negative than the measured ones. This layer's mean shift is negative from the blank and positive from the stack with no layer, so the calculation doesn't show which way it moves a threshold.", "threshold_shift_of_all_cells_V": {"mean": -0.099, "standard_error": 0.064, "cells": 126, "mean_from_the_stack_with_no_layer": 0.167}, "r2SCAN": {"vacuum_step_hafnia_less_silica_eV": -2.336, "slab_gap_eV": 2.301, "highest_filled_state_shares": {"Si": 0.02, "O": 0.9, "Hf": 0.0, "Ti": 0.0, "Lu": 0.07}, "lowest_empty_state_shares": {"Si": 0.0, "O": 0.21, "Hf": 0.06, "Ti": 0.73, "Lu": 0.0}, "threshold_shift_V": 0.796, "largest_force_left_eV_per_angstrom": 1.437, "dopants": {"Lu": {"effective_coordination_number": 4.88, "oxygen_bond_angstrom": 2.144, "share_of_its_oxygens_on_Si": 0.2, "share_of_its_oxygens_on_Hf": 0.8}, "Ti": {"effective_coordination_number": 4.18, "oxygen_bond_angstrom": 1.87, "share_of_its_oxygens_on_Si": 0.25, "share_of_its_oxygens_on_Hf": 0.75}}, "Si_O_Si_bridges": 42, "oxygens_on_one_Si": 12, "O_O_bonds": 0}, "structure_from_the_learned_potentials": {"cell_angstrom": [10.5, 10.5, 30.0], "elements": "Si O Si O O O O Si Si Si O Si Si O O O O O Si O O O Si Si O O Si O O Si Si O Si O O O O O Si O O Si O O O O O Si Si O O O O Si Si O O O O O O Si Si O O O O Si O Si O O O Hf Hf O Hf Hf O Hf Hf O O O O O O O O O Hf Hf Hf O O O O O O O Hf Hf Hf Hf O O O O Hf O O O Hf O O Hf O O O O O Hf O O O O O Hf O O O O Hf O Hf Hf Hf Hf O O O O O Hf Ti O O O O O O Lu O O O Lu Ti O O Ti Ti Ti O Ti O O O", "tags": "11111001000011011001110101010110000100111000010100101100000111001011101122211121121121111122211112121112121211111212221211212212111211111211122111111111111111111111111", "positions_angstrom": [[5.997, 6.224, 9.789], [9.221, 9.646, 12.895], [2.411, 2.701, 10.492], [3.335, 10.169, 13.609], [7.3, 0.265, 10.359], [4.228, 0.771, 6.445], [3.615, 0.023, 8.799], [0.599, 6.828, 10.456], [8.544, 1.323, 6.561], [1.654, 8.799, 7.065], [7.317, 7.693, 6.542], [6.32, 3.353, 6.597], [0.713, 4.173, 12.307], [6.401, 2.584, 10.75], [10.498, 6.438, 8.986], [0.631, 5.619, 11.535], [10.331, 8.079, 11.118], [3.289, 8.769, 6.896], [4.272, 9.977, 7.414], [6.324, 6.589, 11.335], [1.119, 10.178, 12.243], [0.549, 4.363, 13.972], [1.027, 1.058, 6.276], [5.468, 3.124, 9.547], [3.034, 5.487, 8.462], [3.966, 2.735, 10.022], [7.544, 6.204, 7.185], [2.117, 7.303, 10.143], [8.376, 9.32, 8.425], [4.679, 9.768, 12.772], [6.516, 1.145, 11.472], [3.107, 3.1, 7.571], [0.102, 6.146, 7.406], [7.594, 2.522, 6.012], [7.888, 10.376, 6.145], [7.299, 1.428, 12.904], [9.104, 5.886, 6.878], [1.35, 9.315, 8.607], [1.713, 10.37, 13.741], [9.816, 0.029, 10.333], [9.977, 3.247, 11.903], [2.081, 4.222, 8.106], [1.308, 1.248, 7.882], [0.946, 4.78, 7.099], [2.177, 1.953, 5.498], [1.346, 1.219, 14.55], [8.712, 1.345, 8.205], [4.935, 6.778, 12.216], [7.343, 9.203, 7.145], [6.665, 4.953, 6.604], [5.06, 0.452, 11.707], [1.139, 9.95, 6.018], [4.4, 8.31, 12.125], [3.39, 6.401, 9.801], [8.544, 0.18, 9.329], [5.803, 9.532, 7.537], [6.145, 2.661, 8.075], [0.892, 7.412, 6.757], [7.179, 6.339, 8.763], [5.304, 6.406, 13.77], [1.502, 3.623, 9.485], [10.23, 9.619, 11.62], [2.012, 0.276, 8.993], [4.918, 3.121, 5.76], [2.111, 3.356, 11.944], [10.025, 1.533, 5.916], [1.934, 1.151, 10.342], [9.649, 6.53, 16.844], [5.521, 4.709, 9.58], [3.613, 2.255, 6.271], [4.744, 7.17, 9.32], [6.008, 9.671, 13.661], [1.993, 9.565, 22.653], [8.999, 7.894, 23.783], [0.26, 5.457, 22.175], [8.848, 4.074, 18.613], [9.001, 2.52, 21.569], [8.847, 2.3, 17.295], [9.008, 4.467, 22.681], [3.81, 4.803, 18.882], [5.254, 7.786, 19.953], [7.25, 6.648, 23.911], [2.122, 3.735, 19.305], [7.369, 0.988, 21.368], [5.497, 1.501, 23.358], [5.013, 9.672, 18.388], [6.973, 8.796, 20.259], [2.703, 10.321, 16.314], [3.558, 6.289, 20.233], [2.621, 3.319, 15.693], [3.74, 0.166, 23.19], [7.241, 0.165, 23.202], [5.496, 7.902, 23.777], [3.533, 8.966, 20.206], [3.853, 3.617, 21.031], [5.415, 6.594, 18.421], [5.572, 3.982, 18.706], [3.752, 9.088, 24.493], [0.332, 0.408, 17.343], [9.0, 1.497, 23.374], [0.156, 0.021, 19.346], [0.298, 4.426, 18.814], [7.366, 0.192, 19.448], [3.76, 5.46, 22.174], [0.406, 6.141, 20.086], [1.998, 1.501, 23.356], [7.342, 6.129, 20.216], [1.988, 6.995, 21.977], [7.111, 5.212, 17.931], [3.806, 1.113, 21.366], [6.013, 5.575, 16.123], [8.863, 6.791, 18.254], [2.006, 2.468, 21.308], [5.51, 4.474, 22.67], [5.399, 0.648, 15.866], [0.239, 0.163, 23.2], [5.49, 6.994, 21.971], [3.749, 6.646, 23.914], [2.978, 7.985, 16.622], [0.245, 9.083, 24.502], [0.169, 8.801, 20.664], [4.268, 6.549, 15.787], [7.239, 9.086, 24.502], [10.258, 7.835, 16.146], [2.009, 4.471, 22.672], [0.25, 6.643, 23.92], [7.266, 3.497, 21.163], [7.264, 5.458, 22.173], [0.337, 2.984, 17.259], [8.465, 5.699, 16.138], [5.355, 8.302, 15.876], [5.498, 9.566, 22.641], [1.792, 1.659, 16.476], [0.172, 1.09, 21.384], [7.101, 0.371, 14.78], [8.795, 7.725, 20.046], [5.531, 2.563, 21.58], [1.996, 7.897, 23.782], [1.253, 8.792, 18.429], [7.348, 0.894, 17.599], [0.176, 3.599, 20.928], [9.002, 6.99, 21.975], [8.993, 9.561, 22.656], [1.813, 7.832, 20.127], [3.819, 0.46, 19.445], [0.96, 9.167, 14.611], [7.466, 4.512, 13.72], [3.228, 5.364, 17.133], [3.844, 5.885, 11.341], [8.275, 9.49, 15.47], [2.696, 5.97, 14.647], [5.596, 2.162, 17.481], [8.632, 1.788, 15.306], [0.486, 5.593, 17.074], [3.549, 1.55, 17.926], [8.777, 2.953, 13.514], [9.406, 8.611, 14.444], [9.078, 1.515, 19.437], [7.229, 3.406, 16.89], [7.164, 5.947, 14.575], [4.482, 9.621, 16.581], [1.455, 8.936, 16.557], [1.997, 0.937, 19.77], [1.687, 4.794, 15.459], [8.926, 9.468, 18.973], [8.435, 7.175, 13.994], [5.542, 1.405, 19.637]]}, "structure_after_r2SCAN": {"cell_angstrom": [10.5, 10.5, 30.0], "elements": "Si O Si O O O O Si Si Si O Si Si O O O O O Si O O O Si Si O O Si O O Si Si O Si O O O O O Si O O Si O O O O O Si Si O O O O Si Si O O O O O O Si Si O O O O Si O Si O O O Hf Hf O Hf Hf O Hf Hf O O O O O O O O O Hf Hf Hf O O O O O O O Hf Hf Hf Hf O O O O Hf O O O Hf O O Hf O O O O O Hf O O O O O Hf O O O O Hf O Hf Hf Hf Hf O O O O O Hf Ti O O O O O O Lu O O O Lu Ti O O Ti Ti Ti O Ti O O O", "tags": "11111001000011011001110101010110000100111000010100101100000111001011101122211121121121111122211112121112121211111212221211212212111211111211122111111111111111111111111", "positions_angstrom": [[5.977, 6.195, 9.752], [9.219, 9.644, 12.792], [2.395, 2.687, 10.474], [3.334, 9.858, 13.692], [7.276, 0.194, 10.337], [4.228, 0.771, 6.445], [3.615, 0.023, 8.799], [0.574, 6.77, 10.457], [8.544, 1.323, 6.561], [1.654, 8.799, 7.065], [7.317, 7.693, 6.542], [6.32, 3.353, 6.597], [0.642, 4.068, 12.222], [6.316, 2.475, 10.74], [10.498, 6.438, 8.986], [0.567, 5.538, 11.505], [10.246, 7.99, 11.104], [3.289, 8.769, 6.896], [4.272, 9.977, 7.414], [6.276, 6.542, 11.306], [1.195, 9.97, 12.089], [0.421, 4.212, 13.869], [1.027, 1.058, 6.276], [5.447, 3.094, 9.531], [3.034, 5.487, 8.462], [3.939, 2.724, 9.998], [7.544, 6.204, 7.185], [2.09, 7.277, 10.182], [8.376, 9.32, 8.425], [4.643, 9.57, 12.683], [6.395, 1.017, 11.416], [3.107, 3.1, 7.571], [0.102, 6.146, 7.406], [7.594, 2.522, 6.012], [7.888, 10.376, 6.145], [7.134, 1.249, 12.86], [9.104, 5.886, 6.878], [1.35, 9.315, 8.607], [1.704, 10.105, 13.605], [9.837, 0.019, 10.295], [9.955, 3.098, 11.765], [2.081, 4.222, 8.106], [1.308, 1.248, 7.882], [0.946, 4.78, 7.099], [2.177, 1.953, 5.498], [1.305, 0.91, 14.446], [8.712, 1.345, 8.205], [4.855, 6.653, 12.126], [7.343, 9.203, 7.145], [6.665, 4.953, 6.604], [4.936, 0.302, 11.649], [1.139, 9.95, 6.018], [4.256, 8.158, 12.019], [3.356, 6.384, 9.787], [8.544, 0.18, 9.329], [5.803, 9.532, 7.537], [6.145, 2.661, 8.075], [0.892, 7.412, 6.757], [7.179, 6.339, 8.763], [5.225, 6.246, 13.649], [1.491, 3.622, 9.478], [10.226, 9.547, 11.527], [2.012, 0.276, 8.993], [4.918, 3.121, 5.76], [2.083, 3.316, 11.933], [10.025, 1.533, 5.916], [1.917, 1.14, 10.347], [9.465, 6.155, 16.417], [5.541, 4.672, 9.569], [3.613, 2.255, 6.271], [4.718, 7.147, 9.319], [6.01, 9.399, 13.48], [1.586, 9.041, 22.184], [8.592, 7.369, 23.314], [-0.147, 4.933, 21.706], [8.525, 3.624, 18.354], [8.563, 2.006, 21.092], [8.704, 1.836, 17.004], [8.602, 3.943, 22.211], [3.36, 3.953, 18.487], [4.848, 7.223, 19.486], [6.843, 6.124, 23.442], [1.571, 3.202, 19.016], [6.914, 0.421, 20.902], [5.091, 0.977, 22.888], [4.79, 9.536, 17.95], [6.531, 8.29, 19.802], [2.363, 10.05, 16.726], [3.267, 5.618, 19.718], [2.502, 2.983, 15.528], [3.334, -0.358, 22.721], [6.835, -0.359, 22.733], [5.09, 7.378, 23.308], [3.149, 8.396, 19.579], [3.431, 3.037, 20.61], [5.23, 6.392, 17.784], [5.325, 3.676, 18.341], [3.345, 8.564, 24.024], [-0.289, 0.425, 17.127], [8.593, 0.973, 22.904], [-0.318, -0.386, 18.981], [-0.098, 4.091, 18.424], [6.828, -0.34, 18.93], [3.353, 4.936, 21.704], [-0.03, 5.713, 19.702], [1.592, 0.977, 22.886], [6.964, 5.645, 19.737], [1.582, 6.47, 21.507], [6.872, 4.788, 17.567], [3.422, 0.517, 20.857], [5.971, 5.155, 15.739], [8.555, 6.386, 17.777], [1.549, 1.992, 20.904], [5.103, 3.95, 22.201], [5.058, 0.414, 15.488], [-0.168, -0.361, 22.731], [5.083, 6.47, 21.502], [3.343, 6.122, 23.445], [2.851, 7.682, 16.219], [-0.162, 8.559, 24.033], [-0.206, 8.331, 20.266], [4.287, 6.215, 15.67], [6.832, 8.562, 24.033], [10.101, 7.449, 15.72], [1.602, 3.947, 22.203], [-0.157, 6.118, 23.451], [6.852, 2.985, 20.738], [6.858, 4.934, 21.704], [0.034, 2.863, 16.748], [8.449, 5.217, 15.617], [5.231, 8.059, 15.645], [5.092, 9.042, 22.172], [1.513, 1.446, 16.355], [-0.194, 0.583, 20.925], [7.008, 0.115, 14.696], [8.388, 7.271, 19.607], [5.143, 2.025, 21.133], [1.589, 7.373, 23.313], [0.736, 8.376, 17.995], [7.074, 0.435, 17.06], [-0.251, 3.09, 20.558], [8.596, 6.466, 21.506], [8.586, 9.037, 22.187], [1.39, 7.361, 19.661], [3.422, 0.163, 18.906], [0.913, 8.906, 14.416], [7.289, 4.273, 13.223], [2.988, 5.063, 16.93], [3.787, 5.747, 11.27], [8.143, 9.136, 15.254], [2.756, 5.591, 14.454], [5.387, 1.862, 17.063], [8.583, 1.446, 15.021], [0.347, 5.386, 16.86], [3.272, 1.781, 17.745], [8.68, 2.757, 13.325], [9.254, 8.358, 14.15], [8.593, 1.074, 19.108], [7.036, 2.993, 16.529], [7.092, 5.655, 14.186], [4.226, 9.374, 16.132], [1.315, 8.471, 16.238], [1.605, 0.494, 19.228], [1.657, 4.53, 15.293], [8.504, 9.035, 18.597], [8.297, 6.962, 13.612], [5.209, 1.092, 19.201]]}, "run_times": ["melt and quench of 2 cells with the learned potential PET-MAD, 64 runs (167 atoms): 2,076 to 5,847 s each on 4 vCPUs (AMD EPYC, Intel Xeon).", "r²SCAN relaxation, 128 runs (167 atoms): 122 to 1,165 s each on 16 vCPUs (AMD EPYC, Intel Xeon).", "HSE06 single point, 4 runs (167 atoms): 754 to 1,381 s each on 16 vCPUs (Intel Xeon)."]}